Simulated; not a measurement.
{"formula": "BaAgSF", "space_group": "P4/nmm", "property": "point defect", "of": {"defect": "interstitial F"}, "method": {"name": "r²SCAN supercell at one k-point, searched from several starting structures in PBEsol, relaxed in VASP, given its energies by single points in our DFT code, corrected for its size, and set against HSE06's band edges", "program": "VASP 6.6.1 for the supercells' structures, with our DFT code for their energies, our DFT code for the band edges and the permittivity, and pydefect 0.10.1 for the correction", "known_error": "This sort of defect wasn't checked systematically, but donors' levels deeper than 0.1 eV were 0.4 eV from measured ones on average, and anion vacancies' 0.6 eV, and localised holes were up to 0.8 eV too deep; formation energies were 0.5 eV off for Schottky and Frenkel pairs, nearly all in halides, and a like calculation of neutral oxygen vacancies was 0.8 eV off. All those tests but the oxygen vacancies' had VASP's energies for the supercells, and not our DFT code's. The cells weren't relaxed again in our DFT code, which would usually change the energies only slightly."}, "notes": ["Charges from +1 to −1 were calculated, in a supercell of 48 atoms whose images lie 9.5 Å apart. There, at one mean-value k-point, away from Γ, VASP relaxed nine defect structures with PBEsol, and then, with r²SCAN, the best at each charge that the defect held. A relaxation stops, often at its first step in the second functional, once it is predicted to gain under 4 meV more in the first or 8 meV in the second, and that gain is counted. One that runs out of steps may have up to 50 meV left. The size correction (after Kumagai and Oba) uses a static permittivity of 12.3 to 17.7 by axis.", "The remaining notes are on the crystal's structure and ground state.", "r²SCAN puts Cu's and Ag's filled d levels too high, so such a compound's gap is typically 0.6 to 1.1 eV too narrow, and can close."], "caution": "Some of these results are doubtful; see the notes after them.", "values": {"host_band_gap_eV": 2.52, "stable_charges": [0, -1], "further_charges_may_be_stable": true, "transition_levels": [{"charges": "0/-1", "above_valence_band_eV": 0.8, "below_conduction_band_eV": 1.73, "kind": "hole localised at the defect"}], "formation_energy_with_fermi_level_at_valence_band_top_eV": {"+1": 2.6, "0": 1.64, "-1": 2.43}, "formation_energy_with_fermi_level_in_mid_gap_eV": 1.17, "growth_for_these_energies": {"favours_the_defect": "most", "chemical_potentials_from_elements_at_0_K_eV": {"F": -3.66}, "in_equilibrium_with": ["solid BaF₂ from the Materials Project", "solid AgS₂ (structure by analogy)", "solid Ag₂S from the Materials Project"]}, "opposite_growth": {"chemical_potentials_from_elements_at_0_K_eV": {"F": -4.24}, "in_equilibrium_with": ["elemental Ag", "solid BaS from the Materials Project"], "adds_to_formation_energy_eV": 0.58}, "unpaired_electrons": {"0": 1, "-1": 0}}, "structure": {"origin_choice": 2, "cell": {"a": 4.245, "c": 9.37}, "sites": [["Ag", "2a", 0.75, 0.25, 0], ["Ba", "2c", 0.25, 0.25, 0.3339], ["S", "2c", 0.25, 0.25, 0.8239], ["F", "2b", 0.75, 0.25, 0.5]], "relaxed_in": "r²SCAN", "starting_structure": "a calculated one from the Materials Project"}, "ground_state": {"method": "r²SCAN", "program": "our DFT code", "energy_above_hull_meV_per_atom": 0, "magnetic_order": "none"}, "notes_on_the_results": {"notes": ["Aligned by the mean electrostatic potential, HSE06's valence-band top lies 0.47 eV below r²SCAN's, and its conduction-band bottom 0.18 eV above r²SCAN's, whose gap is 1.87 eV with the supercell's settings. Unless it is said below, a deep level stays put while those edges move, so its depth changes by that edge's shift.", "The formation energies and levels are from single points in our DFT code with r²SCAN, at the same k-point, on the structures that VASP relaxed: the perfect cell's and the defect's at charges of +1, 0 and −1, and also as the trapped hole distorts it. The elements' energies are our DFT code's too, as the chemical potentials are. The structures, the spins, the orbitals that decide which states count and the relaxation that follows a capture are VASP's. So are r²SCAN's own gap and band edges above.", "At the level (0/−1) the hole is localised on a single S (one with 4 Ag and 5 Ba neighbours). Its energy is taken from the orbital that it empties, in the distorted cell with that orbital filled, since r²SCAN would spread it out, and moves with the valence-band top from r²SCAN to HSE06. In our tests holes that spread this far over their neighbours came out 0.2 to 0.3 eV too deep in a cell of the usual size. It isn't known whether the defect can turn positive, since no starting structure put a second hole into the first one's distortion.", "At a charge of −1, it has 4 F at 2.57 to 2.61 Å, 5 Ba at 2.60 to 2.93 Å and 1 S at 2.76 Å, and one S atom has moved 0.8 Å away from it. At a charge of 0 the defect has the localised hole. 43% of its orbital is on one S, with 12% on one F and 21% in all on three Ag nearby. The S's 4 bonds to Ag, of 2.52 Å, lengthen by 0.02 Å, and its 5 bonds to Ba, of 3.64 to 3.74 Å, lengthen by between 0.00 and 0.12 Å. Farther out, one F at 2.76 Å moves most, by 0.25 Å inwards.", "From its element at 0 K, whatever else that would form, it costs 3.66 eV less.", "The following capture's numbers are only for information, and aren't settled, since the carrier is loosely trapped, and in GaN such a one's emission came out 0.8 eV too low. At a charge of 0 the defect can capture an electron from the conduction-band bottom, which frees 1.73 eV. The atoms then move, by 2.8 amu^½ Å in mass-weighted distance, and give 0.59 eV to phonons, so the emission peaks at 1.14 eV. Of that relaxation, 0.27 eV is the correction for the cell's size, mostly for the ions' polarisation beyond it. The motion and its forces are only those within the cell. By the forces that set off that motion, the phonons' mean energy is 35 meV, and so the Huang–Rhys factor is 17. That makes the band 0.34 eV wide at half its height in the cold, and 0.44 eV at 300 K. The two states' parabolas cross 0.55 eV up, which is the classical barrier to capture without light. Any error in HSE06's gap passes into these energies.", "F₂ is taken as no richer than at 1000 K and 1 bar, and all else is at 0 K. With the Fermi level less than 0.09 eV below the conduction-band bottom its energy is below zero, so it would form until it had pushed the Fermi level back.", "At a charge of +1, where it isn't stable, the last carriers may be the band's own, which only so small a cell holds near the defect. Only its likeliest places were calculated, so a lower one may have been missed. Only the nearest neighbours are listed, so longer bonds may be left out. HSE06 often makes so wide a gap too narrow, by a few tenths of an eV or, in the widest, by over 2 eV, so levels may lie further from one edge or both than is given, and one just inside the true gap may be missed. The edges' error also passes into the formation energies of charged states, and of those with a shallow or localised carrier."]}, "run_times": {"this_property": ["Our DFT code, r²SCAN single point (8 atoms, 64 k-points): 4 s on 4 vCPUs (Intel Xeon 6975P-C).", "Our DFT code, HSE06 single point (8 atoms, 64 k-points): 10 s on 16 vCPUs (AMD EPYC).", "Our DFT code, r²SCAN single point with band energies (8 atoms, 147 k-points, bands at 4 k-points): 12 s on 4 vCPUs (Intel Xeon Platinum 8259CL).", "Our DFT code, r²SCAN DFPT Γ-point phonons, permittivity and Born charges with their ground state (8 atoms, 100 k-points, further k-points of its own for the field's response): 27 s on 16 vCPUs (AMD EPYC).", "pydefect, finite-size charge corrections, 18 runs: 2 to 7 s each on 4 vCPUs, summing to 63 s.", "Our DFT code, r²SCAN single point, 5 runs (1 k-point): from 29 s (49 atoms, charged cell) to 91 s (49 atoms, spin-polarised) on 4 vCPUs (Intel Xeon), summing to 4.6 min.", "Our DFT code, r²SCAN single point with band energies (8 atoms, 147 k-points, bands at 16 k-points): 12 s on 4 vCPUs (Intel Xeon).", "Its runs, timed or not, include those on the perfect crystal, and any on an element, but not those behind its hull of competing phases."]}}